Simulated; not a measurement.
{"material": "amorphous Ca₆₀Al₄₀", "nominal_atomic_percent": {"Al": 40.0, "Ca": 60.0}, "how_its_cells_were_made": "The learned potential PET-MAD-S 1.6 cooled 6 melts of about 100 atoms (starting temperature 1400 to 1700 K) at 15 to 18 K/ps, with its pressure corrected to DFT's, to 45% of their starting temperature, and then to 300 K in a few ps. VASP, in r²SCAN at one k-point, without spin, then relaxed each glass's atoms and volume at 0 K. So fast a quench leaves more disorder than a real glass has, and the composition may really crystallise or unmix.", "cell": "Number 6 of 6. One cell's values scatter about the glass's.", "atoms_in_the_cell": {"Al": 40, "Ca": 60}, "structure": {"method": "A learned potential's quench, relaxed in r²SCAN by VASP.", "cubic_cell_side_angstrom": 14.526, "positions_angstrom": {"Al": [[7.35, 0.18, 0.35], [7.7, 4.12, 3.52], [13.84, 8.98, 1.6], [5.24, 12.34, 9.31], [2.56, 5.38, 5.37], [2.02, 0.46, 13.99], [10.59, 13.72, 7.02], [4.9, 4.97, 13.69], [12.06, 2.3, 3.17], [9.81, 9.84, 9.76], [12.33, 2.88, 0.24], [11.39, 1.64, 6.01], [14.13, 1.59, 5.06], [14.16, 4.28, 1.92], [3.68, 2.56, 13.84], [9.85, 11.88, 4.92], [12.25, 3.09, 11.95], [3.18, 1.56, 1.95], [11.95, 12.0, 12.91], [10.3, 4.27, 13.55], [3.52, 3.81, 11.49], [0.17, 6.65, 0.54], [12.0, 9.93, 11.2], [8.04, 9.85, 14.09], [3.98, 0.07, 8.06], [11.37, 7.65, 9.88], [5.7, 1.08, 6.32], [7.19, 11.74, 4.56], [5.41, 12.92, 6.45], [10.95, 4.02, 7.24], [1.48, 3.26, 3.85], [5.15, 10.11, 7.53], [9.6, 10.93, 12.3], [9.47, 9.38, 5.76], [11.75, 0.4, 1.26], [6.8, 9.06, 5.63], [4.72, 0.06, 14.34], [10.17, 3.63, 4.51], [0.38, 6.11, 6.87], [13.42, 2.71, 7.43]], "Ca": [[5.27, 6.53, 7.01], [2.37, 5.61, 9.15], [0.51, 2.02, 10.26], [2.45, 11.9, 7.78], [11.87, 10.76, 7.46], [12.66, 6.25, 12.63], [7.39, 0.28, 8.86], [8.42, 7.62, 8.28], [8.59, 0.32, 4.88], [0.37, 7.0, 3.72], [4.35, 10.7, 4.37], [5.95, 2.84, 1.3], [6.82, 9.98, 10.8], [14.38, 8.55, 9.31], [2.77, 4.93, 1.57], [13.19, 5.05, 9.37], [10.05, 0.82, 13.0], [2.41, 9.04, 1.5], [13.86, 14.11, 7.43], [9.58, 12.56, 1.19], [5.34, 8.27, 13.95], [1.93, 2.68, 6.96], [11.89, 7.16, 6.74], [8.89, 6.53, 4.83], [0.14, 1.15, 1.98], [9.19, 7.61, 12.1], [0.65, 3.58, 13.48], [5.31, 6.87, 3.44], [3.74, 0.46, 11.2], [5.97, 11.69, 1.01], [2.31, 6.65, 12.62], [6.77, 2.57, 12.46], [13.17, 4.47, 4.94], [14.41, 12.22, 10.76], [4.72, 3.32, 4.56], [2.52, 14.46, 4.94], [9.35, 2.34, 1.58], [7.06, 13.06, 12.27], [8.1, 9.31, 2.68], [5.82, 6.05, 10.85], [2.39, 8.43, 6.41], [11.39, 5.68, 1.93], [5.02, 3.01, 8.83], [13.49, 0.24, 13.1], [5.6, 14.34, 3.22], [3.32, 11.77, 12.83], [7.86, 5.83, 0.53], [13.5, 12.05, 1.05], [11.23, 1.55, 9.25], [11.69, 9.48, 3.73], [10.68, 12.81, 10.15], [9.66, 4.51, 10.32], [0.44, 10.93, 4.42], [11.14, 9.23, 0.01], [0.07, 9.51, 13.12], [12.22, 13.72, 4.12], [7.94, 3.53, 6.78], [2.52, 12.86, 1.66], [8.1, 11.51, 7.64], [3.44, 9.29, 10.1]]}}, "density": {"method": "The volume that VASP's r²SCAN gave after the learned potential's quench.", "known_error": "Against 31 measured amorphous metals it was 3% high on average, and its root-mean-square error in a change was 9%.", "g_per_cm3": 1.89}, "resistivity": {"method": "Calculated by the Kubo–Greenwood formula, in r²SCAN without spin, by our plane-wave PAW DFT code, at 500 eV on a shifted 3×3×3 mesh. The formula's delta function is broadened to a half-width of 0.1 eV at 1/e of its height. The conductivity is averaged over the axes. The structure is VASP's relaxed one, with no thermal motion, so the temperature enters only by the Fermi function. Spin–orbit coupling, localisation beyond the cell, and a real sample's impurities, voids and surfaces are left out.", "known_error": "It narrowly missed our bar on 93 measured amorphous metals with under 40% of Mn, Fe and Co. It was about 10% low on average, and the root-mean-square error of the logarithm was 26% (32% among films), against 53% for one constant. By a split made afterwards, the 71 that are based on transition metals give 21% against 28%, with 83% of clearly different pairs in the right order, where our bar is 85%. All ten that measure over 300 µΩ cm came out at 0.4 to 0.7 of that. Only one of the 93 held nitrogen, and none was a boride or phosphide of an early transition metal.", "cautions": ["Some of these results are doubtful; see the notes after them."], "at_300_k_microohm_cm": 226.0, "at_other_broadenings_microohm_cm": {"0.05 eV": 239.0, "0.2 eV": 214.0, "0.4 eV": 200.0}, "notes_on_the_results": {"cautions": ["In this cell, the program found no broadening at which the conductivity is level at 300 K.", "The ten checked alloys that were calculated at over 200 µΩ cm came out at 0.5 to 1.4 of their measured values, and mostly too low."]}}, "density_of_states": {"method": "Our sums over the same levels, in r²SCAN without spin, by our plane-wave PAW DFT code, each broadened by exp(−x²/s²) with s = 0.15 eV, and counting both spins.", "known_error": "It wasn't checked against measurements. A measured Sommerfeld coefficient is larger than the bare one, by the electrons' coupling to vibrations and spins.", "at_the_fermi_level_per_ev_and_atom": 0.65}, "run_times": ["r²SCAN ground state and Kubo–Greenwood sums in our DFT code (100 atoms): 360 s on 16 vCPUs (AMD EPYC)."]}